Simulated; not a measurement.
{"formula": "TiVN2", "space_group": "P4/mmm", "property": "core-level shift in X-ray photoemission", "of": {"line": "Ti 2p", "reference": "titanium, in space group 194"}, "method": {"name": "r²SCAN without spin–orbit coupling, with a core electron lifted to the Fermi level on one atom in a supercell of 64 atoms, and the valence electrons relaxed (ΔSCF). Our own script subtracts the reference crystal's result", "program": "VASP 6.6.1", "known_error": "Our only tests on magnets were ten lines of Fe, Co, Ni, NiO, Co₃Sn₂S₂, CuBi₂O₄ and VN (to which r²SCAN gives moments), of which divalent Cu's lay 1.5 eV below the measured one, and the others from 0.7 below to 0.4 above, while in ionic oxides without moments most lines were about 1 eV too high."}, "notes": ["A positive shift is a higher binding energy than the reference's. The initial-state part is from the level's depth in the ground state, and the screening part is positive where the hole is screened less well than in the reference. Satellites, vibrations and surfaces are left out.", "The level's depth is from the crystal's own cell, and the screening part from two runs of the supercell with the same settings, with the hole and without. There the hole's atom is a species of its own, and the others may have softer PAW files.", "The reference was calculated at its measured structure.", "The remaining notes are on the crystal's structure and ground state.", "r²SCAN can give a metal moments that are too large, or that the real one lacks, and can choose the wrong order."], "caution": "The crystal's structure or ground state is in some doubt; see the notes after the results.", "structure": {"cell": {"a": 2.975, "c": 4.195}, "sites": [["Ti", "1a", 0, 0, 0], ["V", "1d", 0.5, 0.5, 0.5], ["N", "1b", 0, 0, 0.5], ["N", "1c", 0.5, 0.5, 0]], "relaxed_in": "r²SCAN", "starting_structure": "an ordered model of a disordered alloy, made by putting other elements into a structure from the Materials Project or the Crystallography Open Database and relaxing it with the learned potential PET-OMat"}, "values": {"binding_energy_from_the_fermi_level_eV": 455.09, "binding_energy_shift_eV": 1.29, "initial_state_part_eV": 1.28, "screening_part_eV": 0.0, "counted_from": "the Fermi level", "reference_counted_from": "the Fermi level"}, "ground_state": {"method": "r²SCAN", "program": "our DFT code", "energy_above_hull_meV_per_atom": 25, "magnetic_order": "antiferromagnetic"}, "notes_on_the_results": {"notes": ["The spins were started in the crystal's antiferromagnetic order. The reference, titanium, is calculated with no moments allowed, so any shift includes what the moments themselves do.", "The remaining notes are on the crystal's structure and ground state.", "In its magnetic order, a distortion strains the crystal by up to 0.3%, which is averaged out in the structure that is given."]}, "run_times": {"this_property": ["VASP, r²SCAN ground state with its core levels, 2 runs: 37 s (2 atoms, 6,776 k-points) and 6.9 min (8 atoms, 1,152 k-points, spin-polarised) on 16 vCPUs (AMD EPYC).", "VASP, r²SCAN ΔSCF core-level binding energy from a ground state and a core-hole run, 2 runs: 8.3 min (36 atoms, 4×4×4 k-mesh) and 42 min (64 atoms, 45 k-points, spin-polarised) on 16 vCPUs (AMD EPYC).", "Together these used 15 vCPU-hours.", "Its runs, timed or not, include those on its reference."]}}